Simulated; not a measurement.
{"material": "amorphous Ta₀.₆Si₀.₄O₂.₃ on 4H-SiC", "family": "amorphous insulators on GaN and silicon carbide", "design": {"channel": "4H-SiC", "host": "Ta", "guest": "Si", "share": 0.4, "nitrogen": 0}, "what": "one periodic stack of amorphous Ta₀.₆Si₀.₄O₂.₃ and 4H-SiC(0001), with two interfaces", "formula": "Ta18C120H24O81Si132", "method": "Quenched from the melt with the learned potential PET-MAD, and partly relaxed in r²SCAN with the channel's inner planes held. The barriers use this stack's line-up, HSE06 edges for the channel, and dielectric-dependent PBE0 edges for the vibrating glass. The channel is two mirrored halves, whose backs are capped with hydrogen and face each other across a gap.", "check_against_measurements": {"summary": "Barriers for holes were compared with 18 photoemission values from three groups, mostly of simple oxides on GaN. A change of insulator within one group's values was 0.63 eV off, against 1.03 eV for predicting no change, but among the metal oxides alone it was hardly better than predicting no change. Barriers for electrons failed the same check (1.6 eV off, no better than no change), and oxynitrides, the interface's own dipole and the other properties are unchecked.", "properties": {"barrier for holes": {"bar": "missed, with an error in a change of 0.63 eV, where 0.5 was allowed and predicting no change gives 1.03", "least_change_taken_as_resolved": "0.65 eV"}}, "failed": {"barrier for electrons": "an error in a change of 1.63 eV, against a bar of 0.50 and 1.60 for predicting no change"}}, "known_limit": "Against 12 measured cases on GaN and SiC, ten of this method's conduction edges were within about 0.8 eV, as often high as low. MgO's was about 3 eV too low, and that of an oxide of Al and Ti 1.5 eV too high. So a change in the barrier for electrons between insulators was no better than predicting none.", "caveats": ["By our own rule, a cell is partly crystallised if its cations' strongest Bragg peak is over half a perfect crystal's. Glassy ones have 0.15 to 0.4 of it, and some lie between.", "The hybrid's gaps of these glasses can miss those of real films by about 2 eV either way. Silica's is 9.9 eV against a measured 8.9 (Afanas'ev and Stesmans, 2000), and MgO's barriers on GaN are 2.3 eV for holes and 0.1 for electrons, against a measured 1.2 and 2.8 (Supardan and colleagues, 2019)."], "quench_ps": 13.8, "partly_crystallised": false, "strongest_bragg_peak_of_the_cations": 0.274, "barriers_ev": {"electrons": 1.045, "holes": 2.199}, "r2scan_gap_at_one_k_point_ev": 2.857, "largest_force_left_ev_angstrom": 0.04, "structure_from_learned_potential": {"lattice_angstrom": [[9.228, 5.328, 0.0], [-9.228, 5.328, 0.0], [0.0, 0.0, 46.045]], "sites_fractional": [["Si", 0.007, 0.5067, 0.5967], ["Si", 0.1717, 0.8435, 0.5945], ["Si", 0.0035, 0.0096, 0.5968], ["Si", 0.1677, 0.3347, 0.5945], ["Si", 0.3322, 0.6716, 0.596], ["Si", 0.3375, 0.1706, 0.5939], ["Si", 0.5021, 0.5046, 0.596], ["Si", 0.6646, 0.836, 0.5935], ["Si", 0.5002, 0.005, 0.593], ["Si", 0.6693, 0.3444, 0.596], ["Si", 0.8355, 0.6721, 0.596], ["Si", 0.8281, 0.1727, 0.5966], ["C", 0.1683, 0.673, 0.5818], ["C", 0.3353, 0.0051, 0.5793], ["C", 0.1691, 0.1697, 0.5812], ["C", 0.3343, 0.5048, 0.5827], ["C", 0.4982, 0.8357, 0.581], ["C", 0.5017, 0.3394, 0.5815], ["C", 0.668, 0.6702, 0.5814], ["C", 0.8341, 0.0063, 0.583], ["C", 0.6665, 0.1743, 0.5817], ["C", 0.8395, 0.5065, 0.5824], ["C", 0.0014, 0.8407, 0.5831], ["C", 0.9995, 0.3361, 0.5826], ["Si", 0.1668, 0.6676, 0.5407], ["Si", 0.3335, 0.0007, 0.5395], ["Si", 0.1669, 0.1666, 0.5403], ["Si", 0.3337, 0.5009, 0.5409], ["Si", 0.4989, 0.833, 0.5402], ["Si", 0.5004, 0.3344, 0.5405], ["Si", 0.6668, 0.6668, 0.5405], ["Si", 0.8339, 0.0016, 0.541], ["Si", 0.6669, 0.1686, 0.5406], ["Si", 0.8348, 0.5011, 0.5411], ["Si", 0.0, 0.8348, 0.5411], ["Si", 0.9993, 0.3336, 0.541], ["C", 0.1667, 0.5, 0.5269], ["C", 0.3333, 0.8333, 0.5269], ["C", 0.1667, 1.0, 0.5269], ["C", 0.3333, 0.3333, 0.5269], ["C", 0.5, 0.6667, 0.5269], ["C", 0.5, 0.1667, 0.5269], ["C", 0.6667, 0.5, 0.5269], ["C", 0.8333, 0.8333, 0.5269], ["C", 0.6667, 1.0, 0.5269], ["C", 0.8333, 0.3333, 0.5269], ["C", 0.0, 0.6667, 0.5269], ["C", 0.0, 0.1667, 0.5269], ["Si", 0.1667, 0.5, 0.4858], ["Si", 0.3333, 0.8333, 0.4858], ["Si", 0.1667, 1.0, 0.4858], ["Si", 0.3333, 0.3333, 0.4858], ["Si", 0.5, 0.6667, 0.4858], ["Si", 0.5, 0.1667, 0.4858], ["Si", 0.6667, 0.5, 0.4858], ["Si", 0.8333, 0.8333, 0.4858], ["Si", 0.6667, 1.0, 0.4858], ["Si", 0.8333, 0.3333, 0.4858], ["Si", 0.0, 0.6667, 0.4858], ["Si", 0.0, 0.1667, 0.4858], ["C", 0.1667, 0.6667, 0.4721], ["C", 0.3333, 0.0, 0.4721], ["C", 0.1667, 0.1667, 0.4721], ["C", 0.3333, 0.5, 0.4721], ["C", 0.5, 0.8333, 0.4721], ["C", 0.5, 0.3333, 0.4721], ["C", 0.6667, 0.6667, 0.4721], ["C", 0.8333, 0.0, 0.4721], ["C", 0.6667, 0.1667, 0.4721], ["C", 0.8333, 0.5, 0.4721], ["C", 0.0, 0.8333, 0.4721], ["C", 0.0, 0.3333, 0.4721], ["Si", 0.1667, 0.6667, 0.4311], ["Si", 0.3333, 0.0, 0.4311], ["Si", 0.1667, 0.1667, 0.4311], ["Si", 0.3333, 0.5, 0.4311], ["Si", 0.5, 0.8333, 0.4311], ["Si", 0.5, 0.3333, 0.4311], ["Si", 0.6667, 0.6667, 0.4311], ["Si", 0.8333, 0.0, 0.4311], ["Si", 0.6667, 0.1667, 0.4311], ["Si", 0.8333, 0.5, 0.4311], ["Si", 0.0, 0.8333, 0.4311], ["Si", 0.0, 0.3333, 0.4311], ["C", 1.0, 0.5, 0.4176], ["C", 0.1667, 0.8333, 0.4176], ["C", 0.0, 0.0, 0.4176], ["C", 0.1667, 0.3333, 0.4176], ["C", 0.3333, 0.6667, 0.4176], ["C", 0.3333, 0.1667, 0.4176], ["C", 0.5, 0.5, 0.4176], ["C", 0.6667, 0.8333, 0.4176], ["C", 0.5, 1.0, 0.4176], ["C", 0.6667, 0.3333, 0.4176], ["C", 0.8333, 0.6667, 0.4176], ["C", 0.8333, 0.1667, 0.4176], ["Si", 1.0, 0.5, 0.3764], ["Si", 0.1667, 0.8333, 0.3764], ["Si", 0.0, 0.0, 0.3764], ["Si", 0.1667, 0.3333, 0.3764], ["Si", 0.3333, 0.6667, 0.3764], ["Si", 0.3333, 0.1667, 0.3764], ["Si", 0.5, 0.5, 0.3764], ["Si", 0.6667, 0.8333, 0.3764], ["Si", 0.5, 1.0, 0.3764], ["Si", 0.6667, 0.3333, 0.3764], ["Si", 0.8333, 0.6667, 0.3764], ["Si", 0.8333, 0.1667, 0.3764], ["C", 0.1667, 0.6667, 0.3627], ["C", 0.3333, 0.0, 0.3627], ["C", 0.1667, 0.1667, 0.3627], ["C", 0.3333, 0.5, 0.3627], ["C", 0.5, 0.8333, 0.3627], ["C", 0.5, 0.3333, 0.3627], ["C", 0.6667, 0.6667, 0.3627], ["C", 0.8333, 0.0, 0.3627], ["C", 0.6667, 0.1667, 0.3627], ["C", 0.8333, 0.5, 0.3627], ["C", 0.0, 0.8333, 0.3627], ["C", 0.0, 0.3333, 0.3627], ["H", 0.1667, 0.6667, 0.3395], ["H", 0.3333, 0.0, 0.3395], ["H", 0.1667, 0.1667, 0.3395], ["H", 0.3333, 0.5, 0.3395], ["H", 0.5, 0.8333, 0.3395], ["H", 0.5, 0.3333, 0.3395], ["H", 0.6667, 0.6667, 0.3395], ["H", 0.8333, 0.0, 0.3395], ["H", 0.6667, 0.1667, 0.3395], ["H", 0.8333, 0.5, 0.3395], ["H", 0.0, 0.8333, 0.3395], ["H", 0.0, 0.3333, 0.3395], ["Si", 0.9962, 0.4993, 0.9987], ["Si", 0.1591, 0.8334, 0.9992], ["Si", 0.9946, 0.9933, 0.0022], ["Si", 0.1652, 0.3345, 0.0013], ["Si", 0.3336, 0.6708, 0.999], ["Si", 0.3246, 0.1656, 0.0022], ["Si", 0.4962, 0.5006, 0.0012], ["Si", 0.6599, 0.8297, 0.999], ["Si", 0.4977, 0.0165, 0.9982], ["Si", 0.6736, 0.3405, 0.9994], ["Si", 0.8253, 0.6648, 0.0001], ["Si", 0.8405, 0.1658, 0.9985], ["C", 0.1643, 0.6671, 0.0117], ["C", 0.3276, 0.9995, 0.014], ["C", 0.1606, 0.1659, 0.015], ["C", 0.331, 0.5026, 0.0138], ["C", 0.4979, 0.8419, 0.0117], ["C", 0.4993, 0.3322, 0.0131], ["C", 0.6617, 0.6668, 0.0146], ["C", 0.8282, 0.9964, 0.0132], ["C", 0.6728, 0.1713, 0.0118], ["C", 0.8346, 0.5036, 0.0141], ["C", 0.9942, 0.8281, 0.0147], ["C", 0.9986, 0.3348, 0.0136], ["Si", 0.1661, 0.6666, 0.0538], ["Si", 0.3324, 0.9993, 0.0547], ["Si", 0.1656, 0.1665, 0.0554], ["Si", 0.333, 0.5008, 0.0548], ["Si", 0.4997, 0.8356, 0.0537], ["Si", 0.5005, 0.3332, 0.0545], ["Si", 0.6661, 0.6671, 0.0549], ["Si", 0.8318, 0.9991, 0.0545], ["Si", 0.6682, 0.1674, 0.0539], ["Si", 0.8339, 0.5007, 0.0547], ["Si", 0.9989, 0.8318, 0.0551], ["Si", 0.9993, 0.3336, 0.0546], ["C", 0.1667, 0.5, 0.0682], ["C", 0.3333, 0.8333, 0.0682], ["C", 0.1667, 1.0, 0.0682], ["C", 0.3333, 0.3333, 0.0682], ["C", 0.5, 0.6667, 0.0682], ["C", 0.5, 0.1667, 0.0682], ["C", 0.6667, 0.5, 0.0682], ["C", 0.8333, 0.8333, 0.0682], ["C", 0.6667, 1.0, 0.0682], ["C", 0.8333, 0.3333, 0.0682], ["C", 0.0, 0.6667, 0.0682], ["C", 0.0, 0.1667, 0.0682], ["Si", 0.1667, 0.5, 0.1094], ["Si", 0.3333, 0.8333, 0.1094], ["Si", 0.1667, 1.0, 0.1094], ["Si", 0.3333, 0.3333, 0.1094], ["Si", 0.5, 0.6667, 0.1094], ["Si", 0.5, 0.1667, 0.1094], ["Si", 0.6667, 0.5, 0.1094], ["Si", 0.8333, 0.8333, 0.1094], ["Si", 0.6667, 1.0, 0.1094], ["Si", 0.8333, 0.3333, 0.1094], ["Si", 0.0, 0.6667, 0.1094], ["Si", 0.0, 0.1667, 0.1094], ["C", 0.1667, 0.6667, 0.1231], ["C", 0.3333, 0.0, 0.1231], ["C", 0.1667, 0.1667, 0.1231], ["C", 0.3333, 0.5, 0.1231], ["C", 0.5, 0.8333, 0.1231], ["C", 0.5, 0.3333, 0.1231], ["C", 0.6667, 0.6667, 0.1231], ["C", 0.8333, 0.0, 0.1231], ["C", 0.6667, 0.1667, 0.1231], ["C", 0.8333, 0.5, 0.1231], ["C", 0.0, 0.8333, 0.1231], ["C", 0.0, 0.3333, 0.1231], ["Si", 0.1667, 0.6667, 0.1641], ["Si", 0.3333, 0.0, 0.1641], ["Si", 0.1667, 0.1667, 0.1641], ["Si", 0.3333, 0.5, 0.1641], ["Si", 0.5, 0.8333, 0.1641], ["Si", 0.5, 0.3333, 0.1641], ["Si", 0.6667, 0.6667, 0.1641], ["Si", 0.8333, 0.0, 0.1641], ["Si", 0.6667, 0.1667, 0.1641], ["Si", 0.8333, 0.5, 0.1641], ["Si", 0.0, 0.8333, 0.1641], ["Si", 0.0, 0.3333, 0.1641], ["C", 1.0, 0.5, 0.1776], ["C", 0.1667, 0.8333, 0.1776], ["C", 0.0, 0.0, 0.1776], ["C", 0.1667, 0.3333, 0.1776], ["C", 0.3333, 0.6667, 0.1776], ["C", 0.3333, 0.1667, 0.1776], ["C", 0.5, 0.5, 0.1776], ["C", 0.6667, 0.8333, 0.1776], ["C", 0.5, 1.0, 0.1776], ["C", 0.6667, 0.3333, 0.1776], ["C", 0.8333, 0.6667, 0.1776], ["C", 0.8333, 0.1667, 0.1776], ["Si", 1.0, 0.5, 0.2187], ["Si", 0.1667, 0.8333, 0.2187], ["Si", 0.0, 0.0, 0.2187], ["Si", 0.1667, 0.3333, 0.2187], ["Si", 0.3333, 0.6667, 0.2187], ["Si", 0.3333, 0.1667, 0.2187], ["Si", 0.5, 0.5, 0.2187], ["Si", 0.6667, 0.8333, 0.2187], ["Si", 0.5, 1.0, 0.2187], ["Si", 0.6667, 0.3333, 0.2187], ["Si", 0.8333, 0.6667, 0.2187], ["Si", 0.8333, 0.1667, 0.2187], ["C", 0.1667, 0.6667, 0.2324], ["C", 0.3333, 0.0, 0.2324], ["C", 0.1667, 0.1667, 0.2324], ["C", 0.3333, 0.5, 0.2324], ["C", 0.5, 0.8333, 0.2324], ["C", 0.5, 0.3333, 0.2324], ["C", 0.6667, 0.6667, 0.2324], ["C", 0.8333, 0.0, 0.2324], ["C", 0.6667, 0.1667, 0.2324], ["C", 0.8333, 0.5, 0.2324], ["C", 0.0, 0.8333, 0.2324], ["C", 0.0, 0.3333, 0.2324], ["H", 0.1667, 0.6667, 0.2557], ["H", 0.3333, 0.0, 0.2557], ["H", 0.1667, 0.1667, 0.2557], ["H", 0.3333, 0.5, 0.2557], ["H", 0.5, 0.8333, 0.2557], ["H", 0.5, 0.3333, 0.2557], ["H", 0.6667, 0.6667, 0.2557], ["H", 0.8333, 0.0, 0.2557], ["H", 0.6667, 0.1667, 0.2557], ["H", 0.8333, 0.5, 0.2557], ["H", 0.0, 0.8333, 0.2557], ["H", 0.0, 0.3333, 0.2557], ["O", 0.7061, 0.444, 0.7375], ["Ta", 0.4918, 0.7291, 0.9336], ["O", 0.5379, 0.92, 0.9287], ["O", 0.4303, 0.7784, 0.6881], ["O", 0.0027, 0.7481, 0.8529], ["Ta", 0.4343, 0.2628, 0.7929], ["O", 0.3773, 0.0132, 0.6763], ["O", 0.144, 0.8445, 0.9641], ["Ta", 0.6384, 0.0401, 0.8953], ["O", 0.0568, 0.2653, 0.813], ["O", 0.7929, 0.0424, 0.8824], ["O", 0.6528, 0.6846, 0.678], ["Ta", 0.142, 0.4798, 0.8063], ["O", 0.974, 0.2074, 0.6721], ["Si", 0.9715, 0.8648, 0.8697], ["O", 0.0455, 0.015, 0.851], ["O", 0.0379, 0.2909, 0.7321], ["Si", 0.4094, 0.0839, 0.8497], ["Si", 0.4238, 0.1501, 0.944], ["O", 0.4872, 0.4761, 0.8627], ["O", 0.2025, 0.213, 0.6788], ["O", 0.1586, 0.706, 0.6755], ["O", 0.2711, 0.9481, 0.834], ["Si", 0.0905, 0.1848, 0.6525], ["O", 0.1999, 0.4905, 0.6769], ["O", 0.6434, 0.8328, 0.6286], ["Ta", 0.5966, 0.6816, 0.8684], ["O", 0.0862, 0.1279, 0.9254], ["O", 0.7145, 0.0064, 0.6787], ["O", 0.8551, 0.5735, 0.6857], ["O", 0.0122, 0.5148, 0.8969], ["Ta", 0.596, 0.8142, 0.6678], ["O", 0.2209, 0.3203, 0.8811], ["Ta", 0.8791, 0.4094, 0.9268], ["O", 0.6956, 0.3672, 0.9643], ["O", 0.6029, 0.9761, 0.7805], ["Ta", 0.0292, 0.6938, 0.7122], ["O", 0.8668, 0.9943, 0.8044], ["O", 0.9291, 0.459, 0.7221], ["O", 0.725, 0.2272, 0.9132], ["Ta", 0.6435, 0.5045, 0.9396], ["O", 0.1988, 0.8728, 0.6296], ["Si", 0.177, 0.595, 0.6545], ["O", 0.0134, 0.3166, 0.919], ["Ta", 0.7563, 0.5947, 0.7664], ["O", 0.3751, 0.1811, 0.8727], ["O", 0.3121, 0.5882, 0.9102], ["O", 0.767, 0.2765, 0.686], ["Si", 0.3476, 0.0123, 0.6426], ["O", 0.4959, 0.0764, 0.9646], ["O", 0.1602, 0.325, 0.9659], ["O", 0.307, 0.0314, 0.9218], ["O", 0.6073, 0.3863, 0.6865], ["O", 0.3076, 0.5229, 0.7915], ["O", 0.9841, 0.4874, 0.9628], ["Si", 0.8096, 0.1764, 0.6673], ["O", 0.1535, 0.8917, 0.7081], ["O", 0.4854, 0.0039, 0.6285], ["Ta", 0.0894, 0.7916, 0.8162], ["O", 0.8258, 0.6683, 0.6312], ["O", 0.3488, 0.6753, 0.9635], ["O", 0.4967, 0.5011, 0.9659], ["O", 0.0364, 0.5146, 0.6323], ["O", 0.3438, 0.1537, 0.6295], ["Ta", 0.1582, 0.4596, 0.8887], ["Ta", 0.0939, 0.1138, 0.8127], ["O", 0.7623, 0.2052, 0.7482], ["O", 0.0148, 0.0367, 0.6328], ["O", 0.504, 0.202, 0.8245], ["O", 0.7896, 0.5148, 0.9143], ["O", 0.9922, 0.9786, 0.9674], ["O", 0.3205, 0.6691, 0.6321], ["O", 0.8762, 0.1665, 0.9628], ["Si", 0.5956, 0.0916, 0.7572], ["O", 0.6731, 0.3746, 0.6308], ["Si", 0.7587, 0.4134, 0.7044], ["O", 0.1727, 0.5105, 0.8496], ["Si", 0.3453, 0.3105, 0.8632], ["O", 0.2, 0.7079, 0.7304], ["O", 0.7965, 0.6483, 0.965], ["Ta", 0.6823, 0.8658, 0.7961], ["O", 0.5168, 0.5088, 0.6316], ["O", 0.5047, 0.3053, 0.928], ["O", 0.6948, 0.7416, 0.7696], ["O", 0.3552, 0.4355, 0.7235], ["Si", 0.9308, 0.3422, 0.746], ["Ta", 0.333, 0.8719, 0.7065], ["O", 0.3033, 0.1552, 0.9665], ["O", 0.2967, 0.2647, 0.8292], ["Ta", 0.6718, 0.5224, 0.6563], ["O", 0.1606, 0.675, 0.8038], ["O", 0.7951, 0.7779, 0.8695], ["O", 0.0668, 0.9278, 0.7952], ["O", 0.9902, 0.4199, 0.7765], ["O", 0.0166, 0.8669, 0.9034], ["O", 0.5165, 0.0378, 0.8648], ["O", 0.911, 0.7148, 0.7398], ["O", 0.24, 0.184, 0.7806], ["O", 0.4911, 0.9906, 0.7309], ["O", 0.5949, 0.7525, 0.8295], ["Ta", 0.1939, 0.3551, 0.7045], ["Ta", 0.1164, 0.9705, 0.9365], ["O", 0.6395, 0.8038, 0.9638], ["O", 0.5683, 0.4544, 0.7861], ["O", 0.1658, 0.3197, 0.6297], ["O", 0.5308, 0.7911, 0.8859], ["O", 0.8036, 0.1766, 0.6318], ["Si", 0.03, 0.2177, 0.9442], ["O", 0.5087, 0.1713, 0.7686], ["O", 0.8844, 0.6363, 0.7964], ["O", 0.5945, 0.6275, 0.9146]]}, "structure_after_r2scan": {"lattice_angstrom": [[9.228, 5.328, 0.0], [-9.228, 5.328, 0.0], [0.0, 0.0, 46.045]], "sites_fractional": [["Si", 0.0063, 0.5018, 0.5963], ["Si", 0.1714, 0.8387, 0.5944], ["Si", 0.0035, 0.0049, 0.5963], ["Si", 0.168, 0.3304, 0.5942], ["Si", 0.3314, 0.6665, 0.5954], ["Si", 0.3372, 0.1657, 0.5941], ["Si", 0.5028, 0.5004, 0.5961], ["Si", 0.6646, 0.8317, 0.5936], ["Si", 0.5002, 0.001, 0.5932], ["Si", 0.6695, 0.3387, 0.5955], ["Si", 0.8359, 0.6672, 0.5961], ["Si", 0.8285, 0.1674, 0.5964], ["C", 0.1676, 0.669, 0.5816], ["C", 0.3353, 0.0012, 0.5793], ["C", 0.1695, 0.1659, 0.581], ["C", 0.335, 0.5007, 0.5826], ["C", 0.4986, 0.8323, 0.5812], ["C", 0.5014, 0.3349, 0.5816], ["C", 0.6685, 0.6667, 0.5816], ["C", 0.8338, 0.0018, 0.5829], ["C", 0.667, 0.1698, 0.5816], ["C", 0.8392, 0.5022, 0.5822], ["C", 0.0012, 0.8363, 0.5831], ["C", 0.9996, 0.3319, 0.5825], ["Si", 0.1666, 0.667, 0.5406], ["Si", 0.3335, 0.0002, 0.5396], ["Si", 0.1671, 0.166, 0.5403], ["Si", 0.334, 0.5002, 0.5409], ["Si", 0.4989, 0.8326, 0.5403], ["Si", 0.5001, 0.3336, 0.5406], ["Si", 0.6669, 0.6661, 0.5407], ["Si", 0.8338, 0.0006, 0.541], ["Si", 0.6669, 0.1677, 0.5406], ["Si", 0.8348, 0.5004, 0.541], ["Si", 1.0, 0.8339, 0.5411], ["Si", 0.9992, 0.3328, 0.541], ["C", 0.1667, 0.5, 0.5269], ["C", 0.3333, 0.8333, 0.5269], ["C", 0.1667, 1.0, 0.5269], ["C", 0.3333, 0.3333, 0.5269], ["C", 0.5, 0.6667, 0.5269], ["C", 0.5, 0.1667, 0.5269], ["C", 0.6667, 0.5, 0.5269], ["C", 0.8333, 0.8333, 0.5269], ["C", 0.6667, 1.0, 0.5269], ["C", 0.8333, 0.3333, 0.5269], ["C", 0.0, 0.6667, 0.5269], ["C", 0.0, 0.1667, 0.5269], ["Si", 0.1667, 0.5, 0.4858], ["Si", 0.3333, 0.8333, 0.4858], ["Si", 0.1667, 1.0, 0.4858], ["Si", 0.3333, 0.3333, 0.4858], ["Si", 0.5, 0.6667, 0.4858], ["Si", 0.5, 0.1667, 0.4858], ["Si", 0.6667, 0.5, 0.4858], ["Si", 0.8333, 0.8333, 0.4858], ["Si", 0.6667, 1.0, 0.4858], ["Si", 0.8333, 0.3333, 0.4858], ["Si", 0.0, 0.6667, 0.4858], ["Si", 0.0, 0.1667, 0.4858], ["C", 0.1667, 0.6667, 0.4721], ["C", 0.3333, 0.0, 0.4721], ["C", 0.1667, 0.1667, 0.4721], ["C", 0.3333, 0.5, 0.4721], ["C", 0.5, 0.8333, 0.4721], ["C", 0.5, 0.3333, 0.4721], ["C", 0.6667, 0.6667, 0.4721], ["C", 0.8333, 0.0, 0.4721], ["C", 0.6667, 0.1667, 0.4721], ["C", 0.8333, 0.5, 0.4721], ["C", 0.0, 0.8333, 0.4721], ["C", 0.0, 0.3333, 0.4721], ["Si", 0.1667, 0.6667, 0.4311], ["Si", 0.3333, 0.0, 0.4311], ["Si", 0.1667, 0.1667, 0.4311], ["Si", 0.3333, 0.5, 0.4311], ["Si", 0.5, 0.8333, 0.4311], ["Si", 0.5, 0.3333, 0.4311], ["Si", 0.6667, 0.6667, 0.4311], ["Si", 0.8333, 0.0, 0.4311], ["Si", 0.6667, 0.1667, 0.4311], ["Si", 0.8333, 0.5, 0.4311], ["Si", 0.0, 0.8333, 0.4311], ["Si", 0.0, 0.3333, 0.4311], ["C", 1.0, 0.5, 0.4176], ["C", 0.1667, 0.8333, 0.4176], ["C", 0.0, 0.0, 0.4176], ["C", 0.1667, 0.3333, 0.4176], ["C", 0.3333, 0.6667, 0.4176], ["C", 0.3333, 0.1667, 0.4176], ["C", 0.5, 0.5, 0.4176], ["C", 0.6667, 0.8333, 0.4176], ["C", 0.5, 1.0, 0.4176], ["C", 0.6667, 0.3333, 0.4176], ["C", 0.8333, 0.6667, 0.4176], ["C", 0.8333, 0.1667, 0.4176], ["Si", 1.0, 0.5, 0.3764], ["Si", 0.1667, 0.8333, 0.3764], ["Si", 0.0, 0.0, 0.3764], ["Si", 0.1667, 0.3333, 0.3764], ["Si", 0.3333, 0.6667, 0.3764], ["Si", 0.3333, 0.1667, 0.3764], ["Si", 0.5, 0.5, 0.3764], ["Si", 0.6667, 0.8333, 0.3764], ["Si", 0.5, 1.0, 0.3764], ["Si", 0.6667, 0.3333, 0.3764], ["Si", 0.8333, 0.6667, 0.3764], ["Si", 0.8333, 0.1667, 0.3764], ["C", 0.1667, 0.6667, 0.3627], ["C", 0.3333, 0.0, 0.3627], ["C", 0.1667, 0.1667, 0.3627], ["C", 0.3333, 0.5, 0.3627], ["C", 0.5, 0.8333, 0.3627], ["C", 0.5, 0.3333, 0.3627], ["C", 0.6667, 0.6667, 0.3627], ["C", 0.8333, 0.0, 0.3627], ["C", 0.6667, 0.1667, 0.3627], ["C", 0.8333, 0.5, 0.3627], ["C", 0.0, 0.8333, 0.3627], ["C", 0.0, 0.3333, 0.3627], ["H", 0.1667, 0.6667, 0.3395], ["H", 0.3333, 0.0, 0.3395], ["H", 0.1667, 0.1667, 0.3395], ["H", 0.3333, 0.5, 0.3395], ["H", 0.5, 0.8333, 0.3395], ["H", 0.5, 0.3333, 0.3395], ["H", 0.6667, 0.6667, 0.3395], ["H", 0.8333, 0.0, 0.3395], ["H", 0.6667, 0.1667, 0.3395], ["H", 0.8333, 0.5, 0.3395], ["H", 0.0, 0.8333, 0.3395], ["H", 0.0, 0.3333, 0.3395], ["Si", 0.996, 0.4949, 0.9988], ["Si", 0.1599, 0.8321, 0.9997], ["Si", 0.997, 0.9972, 0.0017], ["Si", 0.166, 0.331, 0.0012], ["Si", 0.3339, 0.6667, 0.9986], ["Si", 0.3278, 0.1638, 0.0021], ["Si", 0.4976, 0.4983, 0.0003], ["Si", 0.6618, 0.8268, 0.9989], ["Si", 0.4991, 0.0107, 0.9986], ["Si", 0.671, 0.3362, 0.0011], ["Si", 0.8265, 0.6616, 0.0001], ["Si", 0.8395, 0.1644, 0.9988], ["C", 0.1648, 0.665, 0.0112], ["C", 0.3293, 0.9973, 0.0139], ["C", 0.1637, 0.1644, 0.0152], ["C", 0.332, 0.4998, 0.0133], ["C", 0.4987, 0.838, 0.0115], ["C", 0.4987, 0.331, 0.0136], ["C", 0.6629, 0.6642, 0.0143], ["C", 0.8289, 0.9951, 0.0131], ["C", 0.6717, 0.1678, 0.0125], ["C", 0.8355, 0.5012, 0.0143], ["C", 0.9942, 0.8295, 0.0138], ["C", 0.9998, 0.3323, 0.0137], ["Si", 0.1662, 0.6661, 0.0537], ["Si", 0.3326, 0.9989, 0.0547], ["Si", 0.1662, 0.1662, 0.0554], ["Si", 0.3332, 0.5001, 0.0545], ["Si", 0.4998, 0.8347, 0.0537], ["Si", 0.4999, 0.3332, 0.0547], ["Si", 0.6661, 0.6663, 0.0548], ["Si", 0.8319, 0.9988, 0.0544], ["Si", 0.6682, 0.1666, 0.0541], ["Si", 0.8341, 0.5004, 0.0548], ["Si", 0.9985, 0.8323, 0.0547], ["Si", 0.9995, 0.3332, 0.0545], ["C", 0.1667, 0.5, 0.0682], ["C", 0.3333, 0.8333, 0.0682], ["C", 0.1667, 1.0, 0.0682], ["C", 0.3333, 0.3333, 0.0682], ["C", 0.5, 0.6667, 0.0682], ["C", 0.5, 0.1667, 0.0682], ["C", 0.6667, 0.5, 0.0682], ["C", 0.8333, 0.8333, 0.0682], ["C", 0.6667, 1.0, 0.0682], ["C", 0.8333, 0.3333, 0.0682], ["C", 0.0, 0.6667, 0.0682], ["C", 0.0, 0.1667, 0.0682], ["Si", 0.1667, 0.5, 0.1094], ["Si", 0.3333, 0.8333, 0.1094], ["Si", 0.1667, 1.0, 0.1094], ["Si", 0.3333, 0.3333, 0.1094], ["Si", 0.5, 0.6667, 0.1094], ["Si", 0.5, 0.1667, 0.1094], ["Si", 0.6667, 0.5, 0.1094], ["Si", 0.8333, 0.8333, 0.1094], ["Si", 0.6667, 1.0, 0.1094], ["Si", 0.8333, 0.3333, 0.1094], ["Si", 0.0, 0.6667, 0.1094], ["Si", 0.0, 0.1667, 0.1094], ["C", 0.1667, 0.6667, 0.1231], ["C", 0.3333, 0.0, 0.1231], ["C", 0.1667, 0.1667, 0.1231], ["C", 0.3333, 0.5, 0.1231], ["C", 0.5, 0.8333, 0.1231], ["C", 0.5, 0.3333, 0.1231], ["C", 0.6667, 0.6667, 0.1231], ["C", 0.8333, 0.0, 0.1231], ["C", 0.6667, 0.1667, 0.1231], ["C", 0.8333, 0.5, 0.1231], ["C", 0.0, 0.8333, 0.1231], ["C", 0.0, 0.3333, 0.1231], ["Si", 0.1667, 0.6667, 0.1641], ["Si", 0.3333, 0.0, 0.1641], ["Si", 0.1667, 0.1667, 0.1641], ["Si", 0.3333, 0.5, 0.1641], ["Si", 0.5, 0.8333, 0.1641], ["Si", 0.5, 0.3333, 0.1641], ["Si", 0.6667, 0.6667, 0.1641], ["Si", 0.8333, 0.0, 0.1641], ["Si", 0.6667, 0.1667, 0.1641], ["Si", 0.8333, 0.5, 0.1641], ["Si", 0.0, 0.8333, 0.1641], ["Si", 0.0, 0.3333, 0.1641], ["C", 1.0, 0.5, 0.1776], ["C", 0.1667, 0.8333, 0.1776], ["C", 0.0, 0.0, 0.1776], ["C", 0.1667, 0.3333, 0.1776], ["C", 0.3333, 0.6667, 0.1776], ["C", 0.3333, 0.1667, 0.1776], ["C", 0.5, 0.5, 0.1776], ["C", 0.6667, 0.8333, 0.1776], ["C", 0.5, 1.0, 0.1776], ["C", 0.6667, 0.3333, 0.1776], ["C", 0.8333, 0.6667, 0.1776], ["C", 0.8333, 0.1667, 0.1776], ["Si", 1.0, 0.5, 0.2187], ["Si", 0.1667, 0.8333, 0.2187], ["Si", 0.0, 0.0, 0.2187], ["Si", 0.1667, 0.3333, 0.2187], ["Si", 0.3333, 0.6667, 0.2187], ["Si", 0.3333, 0.1667, 0.2187], ["Si", 0.5, 0.5, 0.2187], ["Si", 0.6667, 0.8333, 0.2187], ["Si", 0.5, 1.0, 0.2187], ["Si", 0.6667, 0.3333, 0.2187], ["Si", 0.8333, 0.6667, 0.2187], ["Si", 0.8333, 0.1667, 0.2187], ["C", 0.1667, 0.6667, 0.2324], ["C", 0.3333, 0.0, 0.2324], ["C", 0.1667, 0.1667, 0.2324], ["C", 0.3333, 0.5, 0.2324], ["C", 0.5, 0.8333, 0.2324], ["C", 0.5, 0.3333, 0.2324], ["C", 0.6667, 0.6667, 0.2324], ["C", 0.8333, 0.0, 0.2324], ["C", 0.6667, 0.1667, 0.2324], ["C", 0.8333, 0.5, 0.2324], ["C", 0.0, 0.8333, 0.2324], ["C", 0.0, 0.3333, 0.2324], ["H", 0.1667, 0.6667, 0.2557], ["H", 0.3333, 0.0, 0.2557], ["H", 0.1667, 0.1667, 0.2557], ["H", 0.3333, 0.5, 0.2557], ["H", 0.5, 0.8333, 0.2557], ["H", 0.5, 0.3333, 0.2557], ["H", 0.6667, 0.6667, 0.2557], ["H", 0.8333, 0.0, 0.2557], ["H", 0.6667, 0.1667, 0.2557], ["H", 0.8333, 0.5, 0.2557], ["H", 0.0, 0.8333, 0.2557], ["H", 0.0, 0.3333, 0.2557], ["O", 0.7082, 0.4144, 0.7375], ["Ta", 0.4939, 0.7044, 0.9342], ["O", 0.5294, 0.8921, 0.9278], ["O", 0.4345, 0.7631, 0.6852], ["O", 0.0095, 0.7197, 0.8535], ["Ta", 0.4399, 0.233, 0.7918], ["O", 0.3708, 0.9968, 0.6767], ["O", 0.1394, 0.8422, 0.9646], ["Ta", 0.6444, 0.015, 0.8962], ["O", 0.0611, 0.2336, 0.813], ["O", 0.802, 0.0124, 0.8874], ["O", 0.6654, 0.673, 0.679], ["Ta", 0.1448, 0.4478, 0.8067], ["O", 0.9789, 0.1997, 0.6717], ["Si", 0.9777, 0.8383, 0.869], ["O", 0.0529, 0.9856, 0.8495], ["O", 0.0479, 0.2721, 0.732], ["Si", 0.4236, 0.0583, 0.8489], ["Si", 0.4345, 0.1432, 0.9441], ["O", 0.4955, 0.452, 0.8617], ["O", 0.2076, 0.204, 0.6778], ["O", 0.1606, 0.697, 0.6746], ["O", 0.2835, 0.9172, 0.8352], ["Si", 0.0946, 0.1777, 0.6518], ["O", 0.1955, 0.4786, 0.6761], ["O", 0.6447, 0.8236, 0.629], ["Ta", 0.6029, 0.6582, 0.8682], ["O", 0.1086, 0.1229, 0.9234], ["O", 0.7239, 0.9937, 0.6794], ["O", 0.8622, 0.553, 0.6858], ["O", 0.0206, 0.4861, 0.8971], ["Ta", 0.6077, 0.8015, 0.6683], ["O", 0.2297, 0.29, 0.8795], ["Ta", 0.8899, 0.3826, 0.927], ["O", 0.6829, 0.3535, 0.966], ["O", 0.6117, 0.9486, 0.7793], ["Ta", 0.0363, 0.6666, 0.7124], ["O", 0.8799, 0.9635, 0.8017], ["O", 0.935, 0.4363, 0.7223], ["O", 0.7261, 0.2032, 0.9137], ["Ta", 0.6552, 0.4913, 0.9394], ["O", 0.1982, 0.8652, 0.6296], ["Si", 0.176, 0.5841, 0.6534], ["O", 0.0159, 0.2845, 0.9197], ["Ta", 0.7639, 0.5668, 0.7669], ["O", 0.3906, 0.1579, 0.8715], ["O", 0.3182, 0.5541, 0.9106], ["O", 0.7651, 0.2569, 0.686], ["Si", 0.3459, 0.0039, 0.6428], ["O", 0.4998, 0.0619, 0.9642], ["O", 0.1592, 0.3109, 0.9661], ["O", 0.3178, 0.0212, 0.9218], ["O", 0.612, 0.3749, 0.6863], ["O", 0.3094, 0.4867, 0.7921], ["O", 0.9818, 0.4756, 0.9631], ["Si", 0.8125, 0.1616, 0.6671], ["O", 0.1604, 0.8676, 0.712], ["O", 0.485, 0.9995, 0.6286], ["Ta", 0.1013, 0.7641, 0.817], ["O", 0.829, 0.6582, 0.6315], ["O", 0.3498, 0.6641, 0.9632], ["O", 0.5028, 0.5007, 0.9647], ["O", 0.0336, 0.5064, 0.6318], ["O", 0.3423, 0.146, 0.6298], ["Ta", 0.163, 0.4235, 0.8894], ["Ta", 0.1005, 0.0839, 0.811], ["O", 0.7697, 0.1779, 0.7472], ["O", 0.0163, 0.0298, 0.6323], ["O", 0.5121, 0.171, 0.8227], ["O", 0.801, 0.4936, 0.9158], ["O", 0.0031, 0.0112, 0.9657], ["O", 0.3172, 0.6589, 0.6313], ["O", 0.8741, 0.1654, 0.9631], ["Si", 0.6035, 0.0635, 0.7562], ["O", 0.6741, 0.363, 0.6305], ["Si", 0.7608, 0.394, 0.7041], ["O", 0.171, 0.4741, 0.85], ["Si", 0.3566, 0.2845, 0.8618], ["O", 0.2108, 0.6766, 0.728], ["O", 0.8022, 0.6411, 0.9648], ["Ta", 0.6913, 0.8378, 0.7948], ["O", 0.5196, 0.5017, 0.6319], ["O", 0.5115, 0.2947, 0.9267], ["O", 0.6973, 0.7085, 0.7687], ["O", 0.3657, 0.4333, 0.7205], ["Si", 0.9363, 0.3177, 0.7457], ["Ta", 0.3367, 0.8517, 0.7058], ["O", 0.315, 0.1519, 0.9661], ["O", 0.3056, 0.2338, 0.8279], ["Ta", 0.6744, 0.5097, 0.6559], ["O", 0.1675, 0.645, 0.8039], ["O", 0.8022, 0.7551, 0.8693], ["O", 0.0851, 0.8983, 0.7946], ["O", 0.9913, 0.3896, 0.777], ["O", 0.0274, 0.8516, 0.9028], ["O", 0.5355, 0.0177, 0.8637], ["O", 0.9175, 0.6851, 0.7404], ["O", 0.2446, 0.1565, 0.7791], ["O", 0.4997, 0.9635, 0.7298], ["O", 0.6074, 0.7327, 0.8288], ["Ta", 0.2, 0.3466, 0.7033], ["Ta", 0.1292, 0.9651, 0.9347], ["O", 0.6454, 0.7987, 0.9636], ["O", 0.5761, 0.424, 0.7863], ["O", 0.1676, 0.3134, 0.6293], ["O", 0.5332, 0.7656, 0.885], ["O", 0.8039, 0.1642, 0.6318], ["Si", 0.0298, 0.1825, 0.9467], ["O", 0.5151, 0.1415, 0.7674], ["O", 0.8898, 0.6099, 0.7973], ["O", 0.6053, 0.6122, 0.914]]}, "definitions": "The barrier for holes is the channel's valence edge less the insulator's, and that for electrons is the insulator's conduction edge less the channel's. By our own rule, the glass's valence edge passes over one filled level for every 20 anions, which in oxides usually puts it 0.2 to 0.7 eV under the highest, and with nitrogen can put it further. Its conduction edge passes over up to as many empty levels that are spread over fewer than ten atoms.", "run_times": ["r²SCAN and HSE06 on the channel's crystal (8 atoms): 8 s on 16 vCPUs (Intel Xeon).", "melt, quench and vibrations of the glass with PET-MAD, 6 runs (99 atoms): 1,942 to 2,043 s each on 4 vCPUs (AMD EPYC).", "r²SCAN relaxation of the glass in the DFT code, 6 runs (99 atoms): 217 to 488 s each on 16 vCPUs (AMD EPYC, Intel Xeon).", "levels of the glass in the DFT code, once with HSE06 and twice with dielectric-dependent PBE0, 6 runs (99 atoms): 219 to 528 s each on 16 vCPUs (AMD EPYC, Intel Xeon).", "melt and quench of the insulator on the channel with PET-MAD, 10 runs (279 atoms): 925 to 2,031 s each on 16 vCPUs (AMD EPYC, Intel Xeon).", "r²SCAN relaxation of the stack in the DFT code, 10 runs (375 atoms): 217 to 557 s each on 16 vCPUs (AMD EPYC, Intel Xeon)."]}